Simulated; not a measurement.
{"formula": "LaS2", "space_group": "Pnma", "property": "electric field gradients and quadrupole couplings", "method": {"name": "r²SCAN", "program": "dft", "known_error": "In our tests on 74 crystals, 83 quadrupole couplings of various elements lay typically 10% from the measured ones, and within 25% four times in five, though small ones can be far off."}, "notes": ["The gradients are for atoms at rest. Vzz is the tensor's principal value of largest size. A coupling is the size of eQVzz/h, for the isotope's tabulated quadrupole moment Q (Stone, IAEA, INDC(NDS)-0833, 2021). A site's number counts its element's sites in the structure's order."], "caution": "Some of these results are doubtful; see the notes after them.", "values": {"sites": {"La": {"Vzz_1e21_V_per_m2": 6.65, "asymmetry": 0.91, "Vzz_axis": "at 51° to its shortest bond (to S)", "isotope": "139La", "quadrupole_coupling_size_MHz": 33.1, "highest_NQR_line_MHz": 6.47}, "S1": {"Vzz_1e21_V_per_m2": 23.9, "asymmetry": 0.13, "isotope": "33S", "quadrupole_coupling_size_MHz": 40.2, "highest_NQR_line_MHz": 20.1}, "S2": {"Vzz_1e21_V_per_m2": 23.0, "asymmetry": 0.2, "isotope": "33S", "quadrupole_coupling_size_MHz": 38.6, "highest_NQR_line_MHz": 19.4}, "S3": {"Vzz_1e21_V_per_m2": -2.76, "asymmetry": 0.7, "isotope": "33S", "quadrupole_coupling_size_MHz": 4.64, "highest_NQR_line_MHz": 2.5}}}, "structure": {"cell": {"a": 8.183, "b": 16.423, "c": 4.165}, "sites": [["La", "8d", 0.13, 0.1117, 0.216], ["S", "4c", 0.0995, 0.25, 0.6592], ["S", "4c", 0.3939, 0.25, 0.143], ["S", "8d", 0.1255, 0.5672, 0.2378]], "relaxed_in": "r²SCAN", "starting_structure": "a measured one from the Crystallography Open Database"}, "ground_state": {"method": "r²SCAN", "program": "dft", "energy_above_hull_meV_per_atom": 0, "magnetic_order": "none"}, "notes_on_the_results": {"notes": ["Where the asymmetry is near 1, Vzz's sign and axis say little.", "The remaining notes are on the crystal's structure and ground state.", "At its size, the gap in r²SCAN is typically 20 to 40% too narrow, by our tests, and can be under half the real one."]}, "run_times": {"this_property": ["r²SCAN single point with electric field gradients (24 atoms, 80 k-points): 11 s on 16 vCPUs (AMD EPYC)."]}}